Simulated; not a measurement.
{"material": "amorphous Ti₃₀Al₂₉Hf₂₅Sr₁₆ oxide", "family": "amorphous high-κ oxides", "design": {"base": "Al", "second": "Hf", "second_percent": 25, "third": "Ti", "third_percent": 30, "fourth": "Sr", "fourth_percent": 16, "nitrogen": 0}, "nominal_atomic_percent": {"Al": 10.76, "Hf": 9.28, "O": 62.89, "Sr": 5.94, "Ti": 11.13}, "method": "The learned potential PET-MAD-S 1.6 cooled 6 melts of about 99 atoms (starting temperature 4000 to 4400 K) at 87 to 97 K/ps, with its pressure corrected to DFT's, to 45% of their starting temperature, and then to 300 K in a few ps. r²SCAN+rVV10 then relaxed each glass's atoms and volume at 0 K. Springs kept the hot anions from pairing. So fast a quench leaves more disorder than a real glass has, and the composition may really crystallise or unmix. VASP then calculated the cells in r²SCAN+rVV10 at one k-point, without spin. A cell counts as relaxed if no force is over 0.15 eV/Å. A learned potential proposes how the ions follow a strain or a field, and directions in which it slides are pinned. That can leave one cell's modulus a fifth too high. The moduli are Voigt's averages, an upper bound. Neighbours are counted within 1.32 times the cation's usual distance to its three nearest anions, and their means are over the cations. The mean bond length averages each kind of bond's median. The formation energy is from the elements' crystals and molecules, whose runs had their own cutoff and k-meshes, with no correction. The electrons' responses are plain r²SCAN's. The spectrum is of independent electrons on a finer mesh, with the empty bands raised by HSE06's shift. Tauc's line is fitted where α is 30,000 to 200,000 per cm, and no gap is given where it ends well below the cells' lowest transitions. The index is at 633 nm, from ε∞ in a finite field, with that spectrum's dispersion.", "check_against_measurements": {"summary": "Against measurements on dense films and bulk glasses of oxides and oxynitrides, this method's mean error, and its root-mean-square error in a change, were: density 1% low and 5% (45 cases); Young's modulus 18% low and 21% (29 cases); index 1% high and 3% (34 cases); dielectric constant κ 3% low and 37% (76 cases); Tauc gap 13% low and 23% (31 cases, and 1 with no value). Over amorphous materials of all sorts, they were 1% high and 2% for 50 bond lengths, and 1% high and 13% for 53 coordination numbers. No formation energy or thermal conductivity was compared.", "properties": {"density": {"bar": "met", "least_change_taken_as_resolved": "12%"}, "Young's modulus": {"bar": "missed, with an error in a change of 21% (23% among films), against a bar of 11% and 64% for predicting no change", "least_change_taken_as_resolved": "26%"}, "refractive index": {"bar": "missed, with an error in a change of 4.1% among films, against a bar of 3.5% and 19% for predicting no change", "least_change_taken_as_resolved": "7%"}, "dielectric constant κ": {"bar": "missed, with an error in a change of 37% (45% among films), against a bar of 15% and 90% for predicting no change", "least_change_taken_as_resolved": "57%"}, "Tauc gap": {"bar": "missed, with an error in a change of 23%, against a bar of 9% and 39% for predicting no change", "least_change_taken_as_resolved": "26%"}, "mean bond length": {"bar": "missed, with an error in a change of 2.7% among films, against a bar of 2% and 22% for predicting no change", "least_change_taken_as_resolved": "4%"}, "mean coordination number": {"bar": "missed, with an error in a change of 13% (15% among films), against a bar of 10% and 69% for predicting no change", "least_change_taken_as_resolved": "17%"}}}, "density_g_per_cm3": {"mean": 5.206, "standard_error": 0.047, "cells": 6}, "youngs_modulus_gpa": {"mean": 99.599, "standard_error": 10.227, "cells": 5}, "refractive_index": {"mean": 1.958, "standard_error": 0.019, "cells": 4}, "static_dielectric_constant": {"mean": 15.054, "standard_error": 0.691, "cells": 4}, "tauc_gap_ev": {"mean": 4.514, "standard_error": 0.128, "cells": 4}, "mean_coordination": {"mean": 5.661, "standard_error": 0.062, "cells": 6}, "mean_bond_length_angstrom": {"mean": 2.085, "standard_error": 0.005, "cells": 6}, "formation_energy_ev_per_atom": {"mean": -3.411, "standard_error": 0.005, "cells": 6}, "reuss_lower_bound_on_youngs_modulus_gpa": 86.465, "neighbours": {"Al": {"O": {"number": 4.484, "median_distance_angstrom": 1.791}}, "Hf": {"O": {"number": 6.218, "median_distance_angstrom": 2.093}}, "O": {"Al": {"number": 0.767, "median_distance_angstrom": 1.791}, "Hf": {"number": 0.914, "median_distance_angstrom": 2.093}, "Sr": {"number": 0.703, "median_distance_angstrom": 2.607}, "Ti": {"number": 0.96, "median_distance_angstrom": 1.931}}, "Sr": {"O": {"number": 7.306, "median_distance_angstrom": 2.607}}, "Ti": {"O": {"number": 5.439, "median_distance_angstrom": 1.931}}}, "spectrum": {"note": "Near and below the gap it includes the defect states that so fast a quench leaves.", "photon_energy_ev": [3.5, 4.0, 4.5, 5.0, 5.5, 6.0, 6.5, 7.0, 7.5], "epsilon_2": [0.0, 0.0, 0.04, 0.341, 1.234, 2.271, 2.674, 2.933, 3.28]}, "notes_on_the_results": {"remarks": ["Cell 3 gave no elastic constants. They came out unstable, which this method's noise can cause.", "HSE06's highest filled and lowest empty levels at Γ, which may be a defect's, lie 4.25, 4.20, 4.52, 4.74 eV apart in the cells. It puts the six levels on each side of the gap 1.25 eV further apart, on average, than r²SCAN does.", "Tauc's line is fitted to the cells' mean r²SCAN spectrum of independent electrons, raised by that much, where α is 30,000 to 200,000 cm⁻¹. α first reaches 10,000 cm⁻¹ at 4.65 eV and 100,000 cm⁻¹ at 5.40 eV.", "The cells' own indices are 1.973, 2.005, 1.934, 1.919, and those cells' mean density is 5.177 g/cm³."]}, "run_times": ["melt and quench on the learned potential PET-MAD-S 1.6 (with VASP's single points, to correct its pressure), 6 runs (97 to 102 atoms): 5,466 to 10,086 s each on 4 vCPUs (AMD EPYC).", "r²SCAN+rVV10 relaxation in VASP, 6 runs (97 to 102 atoms): 583 to 1,266 s each on 16 vCPUs (AMD EPYC, Intel Xeon).", "r²SCAN response to a field in VASP, 4 runs (97 to 102 atoms): 1,884 to 3,093 s each on 16 vCPUs (AMD EPYC).", "r²SCAN+rVV10 force constants in VASP, 4 runs (97 to 102 atoms): 582 to 1,030 s each on 16 vCPUs (AMD EPYC, Intel Xeon).", "r²SCAN+rVV10 elastic constants in VASP, 5 runs (97 to 102 atoms): 873 to 1,370 s each on 16 vCPUs (AMD EPYC, Intel Xeon).", "HSE06 levels in VASP, 4 runs (97 to 102 atoms): 188 to 259 s each on 16 vCPUs (AMD EPYC, Intel Xeon).", "r²SCAN optical spectrum in VASP, 4 runs (97 to 102 atoms): 621 to 990 s each on 16 vCPUs (AMD EPYC, Intel Xeon).", "r²SCAN+rVV10 elastic constants in VASP, with no result: 1,603 s on 16 vCPUs (AMD EPYC)."]}